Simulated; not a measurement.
{"formula": "NaCoNbSe3", "space_group": "P2_1/m", "property": "refractive index and optical absorption", "method": {"name": "r²SCAN by independent particles, moved to HSE06's gap, without excitons, local fields, phonons or spin–orbit coupling", "program": "dft", "known_error": "We have no test on magnets, and in our tests on 54 other crystals with direct gaps over 1.2 eV, it missed the refractive index measured below the gap by 3% on average."}, "notes": ["HSE06 can open a false gap in a magnetic chalcogenide, pnictide or intermetallic compound of V, Cr, Fe, Co or Ni that is really a metal, or make a real gap far too wide: in one of our tests three times the measured one.", "The onsets share the error of HSE06's gap. In our tests on 44 magnetic insulators of 3d metals, HSE06 missed the measured gap, mostly an edge of absorption, by 0.7 eV on average, and was usually too wide.", "The remaining notes are on the crystal's structure and ground state.", "r²SCAN's large moments can open a gap in a chalcogenide or pnictide of Fe, Co or Ni that is really a metal, as FeSe is, though a real gap may also be over twice as wide.", "r²SCAN can choose the wrong magnetic order, or give one to a crystal that really has none.", "r²SCAN puts the magnetic metals Cr, Fe and Co too low in energy beside many of their compounds, so this crystal's energy above the hull may be too high."], "caution": "Some of these results are doubtful; see the notes after them.", "values": {"refractive_index_at_long_wavelengths": 3.4, "electronic_permittivity": 11.5, "refractive_index_at_589_nm": 3.39, "refractive_index_at_589_nm_by_polarisation": {"along b": 3.04, "at 22° from a": 2.79, "at 42° from c": 4.31}, "birefringence_at_long_wavelengths": 0.96, "birefringence_at_589_nm": 1.52, "abbe_number": null, "onset_of_direct_absorption_at_1_per_μm_eV": 1.12, "onset_above_band_gap_eV": 0.14, "onset_of_direct_absorption_at_10_per_μm_eV": 1.4, "direct_absorption_at_589_nm_per_μm": 26, "efficiency_of_an_ideal_solar_cell_0.5_μm_thick_by_direct_absorption_percent": 27.6}, "structure": {"cell": {"a": 7.792, "b": 3.637, "c": 9.474, "beta": 110.8}, "sites": [["Na", "2e", 0.2379, 0.25, 0.2176], ["Co", "2e", 0.4156, 0.25, 0.8953], ["Nb", "2e", 0.7936, 0.25, 0.3193], ["Se", "2e", 0.4262, 0.25, 0.6496], ["Se", "2e", 0.7481, 0.25, 0.0396], ["Se", "2e", 0.937, 0.25, 0.6298]], "relaxed_in": "r²SCAN", "starting_structure": "a calculated one from the Alexandria database"}, "ground_state": {"method": "r²SCAN", "program": "dft", "energy_above_hull_meV_per_atom": 17, "magnetic_order": "antiferromagnetic"}, "notes_on_the_results": {"notes": ["Every transition is moved up by 0.75 eV, which makes the least direct gap 1.12 eV, as in HSE06. The band gap in HSE06 is 0.98 eV, and without phonons nothing is absorbed between the two.", "The transition across r²SCAN's least direct gap is weak: its Kane energy 2|p|²/m is 0.06 eV, as a mean over polarisations. The first transition at that point whose mean Kane energy is 1 eV or more lies 0.60 eV higher.", "Up to 8 eV, the mean ε₂, smoothed by 0.1 eV, has peaks of 9.3 at 1.6 eV, 9.4 at 3.5 eV and 8.5 at 6.1 eV.", "Light of 589 nm lies above the direct gap, so the index there is the real part of a complex one, which we haven't tested and which can change fast with the wavelength. The mean index doesn't rise from 656 nm to 486, where it is 3.42 and 3.18, so it has no Abbe number.", "Sunlight (AM1.5G) offers 49.5 mA/cm² above the band gap of 0.98 eV, of which a film 500 nm thick on a mirror, with no reflection at its front, absorbs 43.8 by direct transitions. With only the radiative loss of a perfect absorber with that gap, a film's efficiency would be 27.6%. That is as uncertain as the absorption near the edge.", "The shift exceeds the gap that it corrects, so the strength of the absorption near the edge is uncertain. Where that absorption is strong, the index is uncertain too, even at long wavelengths. In a magnet one shift for all transitions is crude, and those within an ion's own shell, which colour many such crystals, are missing."]}, "run_times": {"this_property": ["HSE06 single point with band energies, 2 runs (24 atoms, 18 k-points, bands at 5 k-points, spin-polarised): 2.1 to 2.2 min each on 32 vCPUs (Intel Xeon).", "PBEsol+U single point, 2 runs (24 atoms, 6 k-points, spin-polarised): 22 to 23 s each on 4 vCPUs (Intel Xeon).", "PBEsol+U search for the lowest filling of the orbitals (24 atoms, 6 k-points, spin-polarised, light settings): 11 min on 4 vCPUs (Intel Xeon).", "r²SCAN single point with independent-particle optics (24 atoms, 256 k-points, 310 bands, k·p interpolation between the k-points, spin-polarised): 11 min on 16 vCPUs (Intel Xeon).", "r²SCAN single point with independent-particle optics (24 atoms, 256 k-points, 1 k-point for the optics, 70 empty bands, spin-polarised): 3.0 min on 16 vCPUs (AMD EPYC).", "Together these used 6.9 vCPU-hours."]}}